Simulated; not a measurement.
{"formula": "CoIrSe6", "space_group": "P-1", "property": "plasma frequency and Fermi velocity", "method": {"name": "r²SCAN", "program": "The DFT code and BoltzTraP2 26.3.1", "known_error": "In our tests on 28 metals, its plasma frequencies missed the measured ones by 13% in the median and were mostly too high, most of all in the magnets Fe and FeSn, at 1.7 and 2.6 times the measured."}, "notes": ["BoltzTraP2 interpolated the bands from 1922 irreducible k-points. The sums over the Fermi surface are at 300 K, without spin–orbit coupling. The plasma frequency is Drude's, unscreened. All electrons are taken to have one mean free path λ, which isn't calculated. Correlations that make electrons heavier are left out."], "caution": "Some of these results are doubtful; see the notes after them.", "values": {"plasma_frequency_eV": 0.61, "rms_fermi_velocity_1e5_m_per_s": 2.2, "resistivity_times_mean_free_path_1e-16_ohm_m2": 304, "lowest_plasma_frequency_eV": 0.46, "highest_plasma_frequency_eV": 0.75, "resistivity_times_mean_free_path_along_best_axis_1e-16_ohm_m2": 216, "resistivity_times_mean_free_path_along_worst_axis_1e-16_ohm_m2": 471}, "structure": {"cell": {"a": 5.864, "b": 5.943, "c": 6.051, "alpha": 118.65, "beta": 115.04, "gamma": 93.7}, "sites": [["Co", "1a", 0, 0, 0], ["Ir", "1e", 0.5, 0.5, 0], ["Se", "2i", 0.1842, 0.7053, 0.133], ["Se", "2i", 0.2933, 0.4136, 0.4949], ["Se", "2i", 0.2952, 0.0343, 0.8425]], "relaxed_in": "r²SCAN", "starting_structure": "a calculated one from the Alexandria database"}, "ground_state": {"method": "r²SCAN", "program": "dft", "energy_above_hull_meV_per_atom": 82, "magnetic_order": "none"}, "notes_on_the_results": {"notes": ["The plasma frequency is 0.75 eV at 13° from the normal to the ab plane, 0.60 at 13° from [1−11] and 0.46 at 21° from a, with a root mean square of 0.61. On their own k-mesh, these sums have 0.059 states per eV and atom at the Fermi level.", "The resistivity times λ is 216 × 10⁻¹⁶ Ω m² at 7° from the normal to the ab plane, 321 at 17° from b and 471 at 20° from a, with a harmonic mean of 304.", "In this method it has few carriers, whose number rests on a slight overlap of the bands, so these figures are only rough.", "The remaining notes are on the crystal's structure and ground state.", "The ground state's bands, in r²SCAN, touch or overlap only slightly, and that functional can close a real gap."]}, "run_times": {"this_property": ["r²SCAN single point with band energies, 5 runs (8 atoms, 294 k-points): from 14 s (bands at 260 k-points) to 40 s (bands at 1,922 k-points) on 16 vCPUs, summing to 2.0 min.", "BoltzTraP2, band interpolation and Boltzmann transport, 3 runs (8 atoms, 3 bands): from 2 s (260 irreducible k-points) to 15 s (1,922 irreducible k-points) on 4 vCPUs (AMD EPYC), summing to 20 s.", "Together these used 33 vCPU-minutes."]}}